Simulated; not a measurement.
{"formula": "NaLi2SbBr6", "space_group": "R3", "property": "band gap", "method": {"name": "HSE06, without phonons or spin–orbit coupling, but for the values that name the coupling", "program": "dft", "known_error": "In our tests on 31 oxides and halides of Zn, Cd, Ga, In, Ge, Sn or Sb, HSE06's gap was nearly always narrower than the measured one, by 0.55 eV on average."}, "notes": ["HSE06's band edges were sought on its k-mesh, at points where the ground state's bands lie at or near their edges, and where its own levels pointed to a narrower gap. So a place that symmetry doesn't fix is usually taken from those bands, and is only rough.", "The change that spin–orbit coupling makes to the gap is from HSE06 made self-consistent with it.", "Coordinates of k are in the reciprocal axes of the conventional cell."], "values": {"band_gap_eV": 3.75, "gap_type": "indirect", "valence_top_at": "near k = (0.28, −0.19, 0.34)", "conduction_bottom_at": "zone-boundary point k = (0, 0, 1.5)", "least_direct_gap_eV": 3.86, "least_direct_gap_at": "zone-boundary point k = (0, 0, 1.5)", "band_gap_with_spin_orbit_eV": 3.53, "gap_type_with_spin_orbit": "indirect, but nearly direct", "least_direct_gap_with_spin_orbit_eV": 3.55}, "structure": {"cell": {"a": 6.999, "c": 19.071}, "sites": [["Na", "3a", 0, 0, 0], ["Li", "3a", 0, 0, 0.1895], ["Li", "3a", 0, 0, 0.7058], ["Sb", "3a", 0, 0, 0.5121], ["Br", "9b", 0.0271, 0.3424, 0.7711], ["Br", "9b", 0.0449, 0.7033, 0.2695]], "relaxed_in": "r²SCAN+rVV10", "starting_structure": "a calculated one from the Alexandria database"}, "ground_state": {"method": "r²SCAN+rVV10", "program": "dft", "energy_above_hull_meV_per_atom": 21, "band_gap_eV": 3.25, "band_gap_with_spin_orbit_eV": 3.04, "magnetic_order": "none"}, "run_times": {"this_property": ["HSE06 single point with band energies, 2 runs (10 atoms): 10 s (16 k-points, bands at 4 k-points) and 37 s (25 k-points, bands at 6 k-points) on 16 vCPUs.", "HSE06+SOC single point with band energies (10 atoms, 16 k-points, bands at 4 k-points): 2.5 min on 16 vCPUs (Intel Xeon).", "Together these used 52 vCPU-minutes."]}}